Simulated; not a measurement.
{"formula": "SrCaZnP2", "space_group": "Cmc2_1", "property": "point defect", "of": {"defect": "Ca on Zn's site"}, "method": {"name": "HSE06 supercell at one k-point, with the atoms held where r²SCAN left them after a search in PBEsol, and corrected for its size", "program": "VASP 6.6.1, with our DFT code for the band gap and the permittivities, and pydefect 0.10.1 for the correction"}, "notes": ["Charges from +2 to −2 were calculated, in a supercell of 50 atoms whose images lie 11.0 Å apart. There, at one mean-value k-point, away from Γ, VASP relaxed 17 defect structures with PBEsol, and then, with r²SCAN, the best at each charge that the defect held. A relaxation stops, often at its first step in the second functional, once it is predicted to gain under 4 meV more in the first or 8 meV in the second, and that gain is counted. One that runs out of steps may have up to 50 meV left. The size correction (after Kumagai and Oba) uses a static permittivity of 15.1 to 17.3 by axis.", "VASP then ran HSE06 on one of the defect's structures and on the perfect cell, with the atoms held. Those are the states that were stable in r²SCAN or might become so, and the hybrid hasn't tested any other charge. The valence-band top is the perfect cell's highest level, moved by r²SCAN's step from its k-point to the true top, and the gap of 1.0 eV is HSE06's by our DFT code.", "An electron that might trap itself beside it wasn't sought. Only the nearest neighbours are listed, so longer bonds may be left out."], "structure": {"cell": {"a": 4.075, "b": 16.369, "c": 7.348}, "sites": [["Sr", "4a", 0, 0.0315, 0], ["Ca", "4a", 0, 0.2065, 0.33], ["Zn", "4a", 0, 0.3789, 0.1061], ["P", "4a", 0, 0.171, 0.7285], ["P", "4a", 0, 0.4235, 0.7988]], "relaxed_in": "r²SCAN", "starting_structure": "a calculated one, made by putting other elements into a structure from the Materials Project or the Crystallography Open Database and relaxing it with the learned potential PET-OMat"}, "values": {"host_band_gap_eV": 1.0, "stable_charges": [0], "transition_levels": []}, "ground_state": {"method": "r²SCAN", "program": "our DFT code", "energy_above_hull_meV_per_atom": 62, "magnetic_order": "none"}, "notes_on_the_results": {"notes": ["The defect is neutral at every Fermi level, with no level found in the gap. No positive state was found to be stable in the gap. No negative state was found to be stable in the gap.", "Counting from the valence-band top, the study from r²SCAN's energies, in the same gap, has no level in the gap.", "At a charge of 0, it has 4 P at 2.69 to 2.86 Å and 1 Sr at 3.28 Å, where Zn had 3 P at 2.37 Å and 1 Sr at 3.32 Å, and lies 0.6 Å off the site.", "The remaining notes are on the crystal's structure and ground state.", "The crystal lies 62 meV per atom above another structure of this formula, one from OQMD in space group Cmc2_1 too but with its atoms arranged differently.", "At its size, the gap in r²SCAN is typically 20 to 40% too narrow, by our tests, and can be under half the real one."], "on_the_method": {"known_error": "This sort of defect wasn't checked systematically, but donors' levels deeper than 0.1 eV were 0.3 eV from measured ones on average, and anion vacancies' 0.5 eV."}}, "run_times": {"this_property": ["Our DFT code, r²SCAN single point (10 atoms, 48 k-points): 10 s on 4 vCPUs (AMD EPYC).", "Our DFT code, HSE06 single point with band energies (10 atoms, 80 k-points, bands at 2 k-points): 1.7 min on 16 vCPUs (AMD EPYC).", "Our DFT code, r²SCAN single point with band energies (10 atoms, 80 k-points, bands at 4 k-points): 14 s on 4 vCPUs (AMD EPYC).", "Our DFT code, r²SCAN DFPT Γ-point phonons, permittivity and Born charges with their ground state (10 atoms, 120 k-points, 630-point k-mesh for the density and further k-points of its own for the field's response): 1.8 min on 16 vCPUs (AMD EPYC).", "pydefect, finite-size charge corrections, 14 runs: 2 to 3 s each on 4 vCPUs (AMD EPYC), summing to 36 s.", "Its runs, timed or not, include those on the perfect crystal, and the semilocal search for the defect's structures."]}}